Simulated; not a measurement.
{"formula": "VSbSe4", "space_group": "C2/m", "property": "Mössbauer parameters", "of": {"nucleus": "121Sb"}, "method": {"name": "r²SCAN+rVV10", "program": "dft", "known_error": "In our tests its isomer shifts missed 16 measured ones by 0.5 mm/s on average, and its quadrupole couplings missed 83 measured ones of various elements, three of them Sb's, by 10% in the median."}, "notes": ["The parameters are for atoms at rest. Velocities are for the γ ray of 37.13 keV. The coupling is eQVzz, for the ground level's tabulated quadrupole moment Q of −543 mb (Stone, IAEA, INDC(NDS)-0833, 2021).", "The hyperfine field rests on the calculated magnetic order, leaves out its orbital and dipolar parts, and isn't given as a value. At Sb in Pd₂MnSb it was 15% too large (Phys. Rev. C 13, OSTI 7362589).", "The isomer shift is against InSb, from the density at the nucleus by a straight line that is fitted to the measured shifts of 16 sites. In our tests that line put InSb itself at +0.47 mm/s, and not at zero. How well it ranks similar crystals hasn't been tested.", "Spin–orbit coupling is left out, which can move the gradients at and beside Sb. In our tests it moved some heavy elements' by next to nothing, and Bi's in Bi₂Se₃ by over half.", "The gradients are those of the magnetic state, whose order, uneven filling of the orbitals or slight distortion can give a site a gradient or an asymmetry that the structure's symmetry forbids.", "Where the asymmetry is near 1, the signs and Vzz's axis say little.", "The remaining notes are on the crystal's structure and ground state.", "The ground state's two gaps alone don't show whether spin–orbit coupling has inverted the bands.", "r²SCAN+rVV10 can choose the wrong magnetic order, or give one to a crystal that really has none."], "caution": "The crystal's structure or ground state is in some doubt; see the notes after the results.", "values": {"sites": {"Sb": {"isomer_shift_mm_per_s": -0.8, "quadrupole_coupling_mm_per_s": -0.96, "Vzz_1e21_V_per_m2": 2.19, "asymmetry": 0.96, "Vzz_axis": "at 88° to its shortest bond (to Se)", "contact_hyperfine_field_T": null}}}, "structure": {"cell": {"a": 12.345, "b": 3.654, "c": 6.561, "beta": 98.95}, "sites": [["V", "2a", 0, 0, 0], ["Sb", "2d", 0, 0.5, 0.5], ["Se", "4i", 0.1262, 0, 0.3465], ["Se", "4i", 0.3808, 0, 0.1223]], "relaxed_in": "r²SCAN+rVV10", "starting_structure": "a calculated one from the Alexandria database"}, "ground_state": {"method": "r²SCAN+rVV10", "program": "dft", "energy_above_hull_meV_per_atom": 14, "magnetic_order": "antiferromagnetic"}, "notes_on_the_results": {"notes": ["At Sb the calculation gives a contact hyperfine field of size 0.4 T.", "By Löwdin's projections, Sb's valence shell holds 1.59 s and 2.57 p electrons, of which the p orbital along the axis of Vzz holds 0.84 electrons, and the two across it 0.87 each on average. These counts move charge from anions to cations, so they compare only between sites with like neighbours, and to about 0.03 electron. In our tests an imbalance of under 0.2 electron followed the gradient poorly. In a few test crystals an s electron was worth about −19 mm/s of shift, and a p electron +1.", "The remaining notes are on the crystal's structure and ground state.", "Calculated moments can open a gap as narrow as this crystal's in one that is really a metal, as r²SCAN's do in TaSe₂, though a real gap may also be wider."]}, "run_times": {"this_property": ["r²SCAN+rVV10 single point with electric field gradients (12 atoms, 150 k-points, spin-polarised): 39 s on 16 vCPUs (AMD EPYC).", "r²SCAN+rVV10 single point (12 atoms, 150 k-points, spin-polarised): 52 s on 16 vCPUs (AMD EPYC).", "Together these used 24 vCPU-minutes."]}}